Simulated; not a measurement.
{"formula": "FrRb4Au5", "space_group": "P4/mmm", "property": "refractive index and optical absorption", "method": {"name": "r²SCAN with spin–orbit coupling, by independent particles, with the shift that would give HSE06's gap without the coupling, and without excitons, local fields or phonons", "program": "dft", "known_error": "In our tests it missed 15 measured gaps of compounds of Tl, Pb or Bi by 0.4 eV on average, mostly too low, and eight refractive indices were 4% too high."}, "notes": ["Each transition is smeared by 0.1 eV, which limits how well an onset is placed.", "The remaining notes are on the crystal's structure and ground state.", "Nearly all the compounds of Fr from which the hull is built are copies of like elements' compounds, so a missing competing phase is likelier than usual.", "In an intermetallic compound, boride, carbide or silicide of a transition metal, the gap in r²SCAN can be too wide as well as too narrow."], "structure": {"cell": {"a": 4.152, "c": 20.67}, "sites": [["Fr", "1a", 0, 0, 0], ["Rb", "2g", 0, 0, 0.2065], ["Rb", "2g", 0, 0, 0.402], ["Au", "1d", 0.5, 0.5, 0.5], ["Au", "2h", 0.5, 0.5, 0.111], ["Au", "2h", 0.5, 0.5, 0.3039]], "relaxed_in": "r²SCAN", "starting_structure": "a guess, made by putting other elements into another crystal's structure, with its cell estimated from like compounds, by learned potentials and a fit to DFT's volumes"}, "values": {"refractive_index_at_long_wavelengths": 2.57, "electronic_permittivity": 6.59, "refractive_index_at_589_nm": 3.22, "refractive_index_at_589_nm_by_polarisation": {"across c": 3.22, "along c": 3.23}, "birefringence_at_long_wavelengths": 0.039, "birefringence_at_589_nm": 0.006, "abbe_number": null, "onset_of_direct_absorption_at_1_per_μm_eV": 1.53, "onset_above_band_gap_eV": 1.11, "onset_of_direct_absorption_at_10_per_μm_eV": 2.08, "direct_absorption_at_589_nm_per_μm": 11, "efficiency_of_an_ideal_solar_cell_0.5_μm_thick_by_direct_absorption_percent": 4.0}, "ground_state": {"method": "r²SCAN", "program": "dft", "energy_above_hull_meV_per_atom": 23, "magnetic_order": "none"}, "notes_on_the_results": {"notes": ["Every transition is moved down by 0.04 eV, which without the coupling would make the least direct gap 1.75 eV, as in HSE06. The coupling narrows r²SCAN's least direct gap by 0.37 eV, to 1.42 eV, which the shift makes 1.38 eV. It narrows r²SCAN's band gap by 0.03 eV, and the same change turns the 0.46 eV in HSE06 into 0.42 eV.", "The polarisations' onsets lie close together: their spread, from where one reaches 1 per μm to where all do, is 0.03 eV.", "Up to 8 eV, the mean ε₂, smoothed by 0.1 eV, has a peak of 11 at 3.4 eV.", "Light of 589 nm lies above the direct gap, so the index there is the real part of a complex one, which we haven't tested and which can change fast with the wavelength. The mean index doesn't rise from 656 nm to 486, where it is 3.15 and 3.15, so it has no Abbe number.", "Sunlight (AM1.5G) offers 66.8 mA/cm² above the band gap of 0.42 eV, of which a film 500 nm thick on a mirror, with no reflection at its front, absorbs 27.8 by direct transitions. With only the radiative loss of a perfect absorber with that gap, a film's efficiency would be 4.0%. With so indirect a gap a real film also absorbs with a phonon's help, as silicon does, and could be far more efficient.", "Without the coupling, by the same functional and shift, absorption would reach 1 per μm at 1.83 eV, which is 1.37 eV above its band gap of 0.46 eV; at 589 nm the absorption would be 6.5 per μm and the index 3.19; a film's efficiency would be 3.1%.", "The onsets share the error of HSE06's gap. In our tests on 27 semiconductors to which it gave under 1 eV, HSE06 missed the measured gap by 0.2 eV on average."]}, "run_times": {"this_property": ["r²SCAN single point, 2 runs (10 atoms): 9 s (32 k-points) and 14 s (128 k-points) on 4 vCPUs (AMD EPYC).", "HSE06 single point with band energies (10 atoms, 50 k-points, bands at 5 k-points): 18 s on 32 vCPUs (Intel Xeon).", "r²SCAN+SOC single point with band energies (10 atoms, 50 k-points, with a search for the band edges over many further k-points): 6.5 min on 16 vCPUs (Intel Xeon).", "r²SCAN+SOC single point with independent-particle optics (10 atoms, 98 k-points, 2,646-point k-mesh for the optics, 122 empty bands): 38 min on 32 vCPUs (Intel Xeon).", "r²SCAN single point with independent-particle optics (10 atoms, 98 k-points, 2,646-point k-mesh for the optics, 61 empty bands): 4.0 min on 16 vCPUs (Intel Xeon).", "r²SCAN single point with independent-particle optics (10 atoms, 98 k-points, 61 empty bands, k·p interpolation between the k-points): 4.2 min on 4 vCPUs (AMD EPYC).", "Together these used 23 vCPU-hours."]}}